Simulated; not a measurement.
{"property": "core-level binding energies and their shifts (XPS)", "surface": "bare AlN(10-10)", "species": "ZrCp(NMe2)3 ((cyclopentadienyl)tris(dimethylamido)zirconium), after a reaction on the surface. It is split into C9H17N2Zr (bonded to the surface's Al and N) and C2H6N (bonded to the surface's Al). Within the adsorbate 1 Zr–N bond opened.", "structure_from": "r²SCAN+rVV10 in our DFT code relaxed it, after a search with a learned potential. That search was for the whole adsorbate and met this product on the way, so other products may lie lower, and the barrier to it wasn't calculated. In that functional it lies at -5.29 eV from the clean slab and the free adsorbate.", "series": ["Core levels of the products of the adsorption of compounds of Zr on bare AlN(10-10), changing the ligands", "Core levels of the products of the adsorption of ZrCp(NMe2)3 on the bare nonpolar faces of hexagonal semiconductors, changing the compound"], "slab": "The slab was cut from the bulk crystal, with 4 bilayers and a bare, relaxed back. The lowest 2 are held. Its pattern was then repeated in a wider cell. Here its cell has 88 Al, 91 N, Zr, 11 C and 23 H in all, on 1.70 nm², which makes 0.59 of the added species per nm².", "definition": "A binding energy is the energy that takes one electron out of that atom's core shell, with the other electrons relaxed and the nuclei held, as in the main line of an X-ray photoelectron spectrum (XPS). It counts from the clean face's vacuum level, with the substrate's own lines held where they are on the clean face, as spectra are aligned in practice. A measured spectrum counts from the sample's Fermi level, and so lies several eV lower, so it's the distances between the lines here, the substrate's included, that compare with one. A shift is this line less the other, so that a positive one is a higher binding energy. Its initial-state part is the change in the depth of the shell's Kohn–Sham level without a hole, and its final-state part is the rest, which is negative where the hole is better screened. Satellites, multiplets and vibrations are left out.", "method": "Plane-wave PAW DFT in VASP 6.6.1, in r²SCAN, HSE06 and PBEsol, all on that one structure, with a cutoff of 450 eV, real-space projectors, Gaussian smearing of 0.05 eV, the Γ point, and the Coulomb kernel cut off across the vacuum. The PAW files are Al_GW, N_GW, Zr_sv, C and H. Each energy is the difference of two self-consistent total energies, with and without the hole (ΔSCF). The hole is spherical and has no spin, and the rest of the core is frozen. The runs have no spin. The electron leaves the slab. Our own classical correction turns the thin slab, with a hole in every cell, into a thick solid with one hole. It treats the hole as a charge in a layered dielectric (after Komsa and Pasquarello, Phys. Rev. Lett. 110, 095505, 2013), whose permittivity is the slab's own answer to a field in r²SCAN. With a hole the bands' fillings are held, with few or no empty bands, so VASP's warnings of too few bands and of their order are expected. The energy is minimised until a step gains under 3 meV, or for at most 16 steps (twice, if those still gain over 30), in PBEsol from the ground state's orbitals, and then in each other functional from the last one's. That aims at the state which grows out of the ground state, though where the hole pulls an empty level down, electrons can drift into it. Charges are Bader's, from critic2, and count the hole's own. They're only a rough guide to a shift, since a hole makes its atom's basin swell, and the border between two atoms of one element moves easily. So a species' gain of Bader electrons overstates what the hole draws from the slab, most of all where its atom is bonded to the surface. A bond here is a distance within about 0.4 Å of the sum of two covalent radii.", "scale": "The calculation gives only differences, so each functional is made to match one measured line of each element, which no shift depends on: Zr 3d5/2 at 178.8 eV from the Fermi level in zirconium (as given by the X-Ray Data Booklet), with HSE06 made to match r²SCAN on ZrCl4 gas instead; N 1s at 405.52 eV in NH3 gas (as given by Jana and Herbert, 2023); C 1s at 290.84 eV in CH4 gas (as given by Wang and Chong, 2025); Al 2p3/2 at 72.7 eV from the Fermi level in aluminium (as given by Preobrajenski et al., 2021), with HSE06 made to match r²SCAN on AlCl3 gas instead. ", "known_errors": "Our lab check was on OH, water and small molecules on oxides, half of them on TiO₂. r²SCAN missed 14 measured shifts between two lines of one element in one sample by 0.30 eV on average, or 11% of their mean size (HSE06 by 0.31 eV and PBEsol by 0.29 eV), and by 1.1 at most, and had the right sign in 14 of the 14 of 0.2 eV or more. It missed 4 distances between lines of unlike elements by 0.34 eV on average, or 0.16% (HSE06 by 0.26 eV and PBEsol by 0.53 eV), and by 0.5 at most. That met our own marks. It had no case like this one, with such a species on this sort of substrate, so these values' errors may be larger. A transition metal's own line in a compound is less sure: r²SCAN missed 6 measured shifts of Ti, Cr, Fe and Co between gases by 0.45 eV on average, or 18% (HSE06 by 0.30 eV). The scale of Zr and Al is set in a metallic crystal, and carries over to other materials less well. On such scales r²SCAN's binding energies of gases were off from measurements by -0.1 to +0.1 eV for Sn, -1.2 to -0.3 eV for Ti, -1.1 to -0.3 eV for Cr, +0.3 to +0.4 eV for Fe and +0.2 to +0.9 eV for Co (at most 0.3%), and no other element was tested. A distance between such a line and another element's has that error too, and shifts between like compounds should be surer. On the molecules by which we chose the PAW files, r²SCAN's shifts differed on average from those of all-electron PySCF, whose whole core relaxes, by 0.05 eV for Zr (2%; 4 molecules; 0.05 eV in the final-state part alone), 0.04 eV for N (1%; 8 molecules; 0.02 eV in the final-state part alone), 0.05 eV for C (1%; 10 molecules; 0.03 eV in the final-state part alone) and 0.15 eV for Al (6%; 6 molecules; 0.09 eV in the final-state part alone). In tests on a few insulators and semiconductors, a line moved by 0.03 eV on average and 0.16 at most with the holes twice as far apart, at the same coverage (21 holes, in PBEsol); by 0.03 eV on average and 0.10 at most with a thicker slab (9 holes, in PBEsol); by 0.01 eV on average and 0.08 at most with a finer k-mesh (15 holes, in PBEsol); by 0.03 eV on average and 0.13 at most with a cutoff of 600 eV and exact projectors (9 holes, in r²SCAN). Between our thin slabs of one compound, the distance of the substrate's own lines from each other varies by up to about 0.4 eV (0.7 in SrTiO₃). No shift of a surface species from a free molecule was checked against measurements, and such a one also has the error of the face's vacuum level. The lines are for this coverage, and include the field of the species in the other cells. In three PBEsol tests outside metals, a quarter of the coverage moved a line by 0.14 to 0.37 eV, or 14 to 27% of the species' change to the vacuum level. A line also depends on its structure: bonds 0.02 Å shorter moved one molecule's Hf 4f by 0.22 eV.", "substrate": {"about": "Its own lines are of a hole on one atom near the clean slab's middle, which is only 4 Å under its outermost atoms, moved by their initial-state shifts to the mean of that element's atoms there.", "binding_energy_eV": {"Al 2p3/2": {"r²SCAN": 77.53, "HSE06": 77.4, "PBEsol": 77.48}, "N 1s": {"r²SCAN": 401.11, "HSE06": 401.12, "PBEsol": 401.35}}, "electronic_permittivity_in_the_slab's_middle_in_r²SCAN": 4.3, "change_of_the_vacuum_level_from_the_clean_face's_in_r²SCAN_eV": -0.82}, "lines": [{"line": "Zr 3d5/2", "atom": "Zr1", "which_is": "Zr in C9H17N2Zr, bonded to 2 N and 5 C, and to 2 N and Al of the surface", "atoms_like_it_with_itself": 1, "bond_lengths_ang": {"N": [2.35, 2.36], "C": [2.5, 2.5, 2.55, 2.56, 2.59], "surface N": [2.28, 2.3], "surface Al": [2.7]}, "height_over_the_clean_face's_outermost_heavy_atom_ang": 1.7, "doubt": "Its energy was slow to settle, probably as electrons drifted into a level that the hole pulls down. So every functional's value may include some or all of that transfer, and a measured line may be split, or lie higher. ", "binding_energy_eV": {"r²SCAN": 186.73, "HSE06": 186.76, "PBEsol": 186.43}, "shifts": [{"from": "free ZrCp(NMe2)3's Zr bonded to 3 N and 5 C", "eV": {"r²SCAN": 1.27, "HSE06": 1.36, "PBEsol": 1.24}, "initial-state_part_in_r²SCAN_eV": 2.62, "final-state_part_in_r²SCAN_eV": -1.35}], "in_r²SCAN": {"bader_charge_without_and_with_the_hole_e": [2.31, 2.12], "species'_gain_of_bader_electrons_with_the_hole": 0.55, "correction_for_the_hole's_images_already_included_eV": 2.23}}, {"line": "N 1s", "atom": "N2", "which_is": "N in C2H6N, bonded to 2 C, and to Al of the surface", "atoms_like_it_with_itself": 1, "bond_lengths_ang": {"C": [1.43, 1.45], "surface Al": [1.86]}, "height_over_the_clean_face's_outermost_heavy_atom_ang": 1.8, "binding_energy_eV": {"r²SCAN": 402.34, "HSE06": 402.32, "PBEsol": 402.53}, "shifts": [{"from": "the substrate's own line", "eV": {"r²SCAN": 1.23, "HSE06": 1.2, "PBEsol": 1.17}, "initial-state_part_in_r²SCAN_eV": 0.51, "final-state_part_in_r²SCAN_eV": 0.72}, {"from": "free ZrCp(NMe2)3's N bonded to 2 C and Zr (the mean of 3 such atoms, at 402.79 eV in r²SCAN, which lie from 402.59 to 402.92)", "eV": {"r²SCAN": -0.45, "HSE06": -0.49, "PBEsol": -0.46}, "initial-state_part_in_r²SCAN_eV": 0.15, "final-state_part_in_r²SCAN_eV": -0.6}], "in_r²SCAN": {"bader_charge_without_and_with_the_hole_e": [-1.47, -1.29], "species'_gain_of_bader_electrons_with_the_hole": 0.16, "correction_for_the_hole's_images_already_included_eV": 2.25}}, {"line": "C 1s", "atom": "C3", "which_is": "C in C9H17N2Zr, bonded to 3 H and N", "atoms_like_it_with_itself": 4, "bond_lengths_ang": {"H": [1.08, 1.09, 1.1], "N": [1.49]}, "height_over_the_clean_face's_outermost_heavy_atom_ang": 2.8, "binding_energy_eV": {"r²SCAN": 290.52, "HSE06": 290.52, "PBEsol": 290.49}, "shifts": [{"from": "free ZrCp(NMe2)3's C bonded to 3 H and N", "eV": {"r²SCAN": -0.29, "HSE06": -0.28, "PBEsol": -0.32}, "initial-state_part_in_r²SCAN_eV": 0.8, "final-state_part_in_r²SCAN_eV": -1.09}], "in_r²SCAN": {"bader_charge_without_and_with_the_hole_e": [0.27, -0.79], "species'_gain_of_bader_electrons_with_the_hole": 0.19, "range_of_the_like_atoms'_initial-state_shifts_from_this_one_eV": [0.0, 0.47], "correction_for_the_hole's_images_already_included_eV": 2.33}}, {"line": "N 1s", "atom": "N4", "which_is": "N in C9H17N2Zr, bonded to 2 C and Zr, and to Al of the surface", "atoms_like_it_with_itself": 2, "bond_lengths_ang": {"C": [1.48, 1.49], "Zr": [2.35], "surface Al": [1.99]}, "height_over_the_clean_face's_outermost_heavy_atom_ang": 1.9, "binding_energy_eV": {"r²SCAN": 403.68, "HSE06": 403.72, "PBEsol": 403.83}, "shifts": [{"from": "the substrate's own line", "eV": {"r²SCAN": 2.57, "HSE06": 2.6, "PBEsol": 2.48}, "initial-state_part_in_r²SCAN_eV": 2.2, "final-state_part_in_r²SCAN_eV": 0.37}, {"from": "free ZrCp(NMe2)3's N bonded to 2 C and Zr (the mean of 3 such atoms, at 402.79 eV in r²SCAN, which lie from 402.59 to 402.92)", "eV": {"r²SCAN": 0.89, "HSE06": 0.91, "PBEsol": 0.84}, "initial-state_part_in_r²SCAN_eV": 1.83, "final-state_part_in_r²SCAN_eV": -0.94}], "in_r²SCAN": {"bader_charge_without_and_with_the_hole_e": [-1.43, -1.28], "species'_gain_of_bader_electrons_with_the_hole": 0.23, "correction_for_the_hole's_images_already_included_eV": 2.26}}, {"line": "C 1s", "atom": "C5", "which_is": "C in C9H17N2Zr, bonded to H, 2 C and Zr", "atoms_like_it_with_itself": 5, "bond_lengths_ang": {"H": [1.08], "C": [1.41, 1.41], "Zr": [2.55]}, "height_over_the_clean_face's_outermost_heavy_atom_ang": 4.2, "binding_energy_eV": {"r²SCAN": 290.16, "HSE06": 290.26, "PBEsol": 290.2}, "shifts": [{"from": "free ZrCp(NMe2)3's C bonded to H, 2 C and Zr", "eV": {"r²SCAN": 0.33, "HSE06": 0.31, "PBEsol": 0.31}, "initial-state_part_in_r²SCAN_eV": 1.34, "final-state_part_in_r²SCAN_eV": -1.01}], "in_r²SCAN": {"bader_charge_without_and_with_the_hole_e": [-0.23, -1.28], "species'_gain_of_bader_electrons_with_the_hole": 0.26, "range_of_the_like_atoms'_initial-state_shifts_from_this_one_eV": [-0.17, 0.04], "correction_for_the_hole's_images_already_included_eV": 2.39}}, {"line": "C 1s", "atom": "C6", "which_is": "C in C2H6N, bonded to 3 H and N", "atoms_like_it_with_itself": 1, "bond_lengths_ang": {"H": [1.09, 1.1, 1.1], "N": [1.45]}, "height_over_the_clean_face's_outermost_heavy_atom_ang": 2.6, "binding_energy_eV": {"r²SCAN": 289.98, "HSE06": 289.97, "PBEsol": 289.98}, "shifts": [{"from": "free ZrCp(NMe2)3's C bonded to 3 H and N", "eV": {"r²SCAN": -0.83, "HSE06": -0.84, "PBEsol": -0.82}, "initial-state_part_in_r²SCAN_eV": 0.17, "final-state_part_in_r²SCAN_eV": -1.0}], "in_r²SCAN": {"bader_charge_without_and_with_the_hole_e": [0.36, -0.76], "species'_gain_of_bader_electrons_with_the_hole": 0.14, "correction_for_the_hole's_images_already_included_eV": 2.3}}, {"line": "C 1s", "atom": "C7", "which_is": "C in C2H6N, bonded to 3 H and N", "atoms_like_it_with_itself": 1, "bond_lengths_ang": {"H": [1.1, 1.1, 1.15], "N": [1.43]}, "height_over_the_clean_face's_outermost_heavy_atom_ang": 2.2, "binding_energy_eV": {"r²SCAN": 290.58, "HSE06": 290.59, "PBEsol": 290.53}, "shifts": [{"from": "free ZrCp(NMe2)3's C bonded to 3 H and N", "eV": {"r²SCAN": -0.23, "HSE06": -0.22, "PBEsol": -0.27}, "initial-state_part_in_r²SCAN_eV": 1.07, "final-state_part_in_r²SCAN_eV": -1.3}], "in_r²SCAN": {"bader_charge_without_and_with_the_hole_e": [0.32, -0.79], "species'_gain_of_bader_electrons_with_the_hole": 0.17, "correction_for_the_hole's_images_already_included_eV": 2.25}}, {"line": "Al 2p3/2", "atom": "Al8", "which_is": "surface Al bonded to 4 N, and to Zr of the species", "atoms_like_it_with_itself": 1, "bond_lengths_ang": {"N": [1.82, 1.88, 1.89, 1.92], "species Zr": [2.7]}, "height_over_the_clean_face's_outermost_heavy_atom_ang": -1.0, "binding_energy_eV": {"r²SCAN": 77.73, "HSE06": 77.6, "PBEsol": 77.66}, "shifts": [{"from": "the substrate's own line", "eV": {"r²SCAN": 0.19, "HSE06": 0.2, "PBEsol": 0.17}, "initial-state_part_in_r²SCAN_eV": 0.27, "final-state_part_in_r²SCAN_eV": -0.08}], "in_r²SCAN": {"bader_charge_without_and_with_the_hole_e": [2.38, 2.64], "correction_for_the_hole's_images_already_included_eV": 2.07}}, {"line": "N 1s", "atom": "N9", "which_is": "surface N bonded to 3 Al, and to Zr of the species", "atoms_like_it_with_itself": 1, "bond_lengths_ang": {"Al": [1.88, 1.93, 1.96], "species Zr": [2.3]}, "height_over_the_clean_face's_outermost_heavy_atom_ang": 0.2, "binding_energy_eV": {"r²SCAN": 401.03, "HSE06": 401.07, "PBEsol": 401.3}, "shifts": [{"from": "the substrate's own line", "eV": {"r²SCAN": -0.08, "HSE06": -0.05, "PBEsol": -0.06}, "initial-state_part_in_r²SCAN_eV": 0.23, "final-state_part_in_r²SCAN_eV": -0.31}], "in_r²SCAN": {"bader_charge_without_and_with_the_hole_e": [-2.21, -1.69], "correction_for_the_hole's_images_already_included_eV": 2.13}}, {"line": "N 1s", "atom": "N10", "which_is": "surface N bonded to 3 Al, and to Zr of the species", "atoms_like_it_with_itself": 1, "bond_lengths_ang": {"Al": [1.83, 1.92, 1.95], "species Zr": [2.28]}, "height_over_the_clean_face's_outermost_heavy_atom_ang": 0.1, "binding_energy_eV": {"r²SCAN": 401.52, "HSE06": 401.57, "PBEsol": 401.75}, "shifts": [{"from": "the substrate's own line", "eV": {"r²SCAN": 0.41, "HSE06": 0.45, "PBEsol": 0.4}, "initial-state_part_in_r²SCAN_eV": 0.69, "final-state_part_in_r²SCAN_eV": -0.28}], "in_r²SCAN": {"bader_charge_without_and_with_the_hole_e": [-2.24, -1.7], "correction_for_the_hole's_images_already_included_eV": 2.12}}, {"line": "Al 2p3/2", "atom": "Al11", "which_is": "surface Al bonded to 3 N, and to N of the species", "atoms_like_it_with_itself": 3, "bond_lengths_ang": {"N": [1.79, 1.89, 1.92], "species N": [1.99]}, "height_over_the_clean_face's_outermost_heavy_atom_ang": 0.1, "binding_energy_eV": {"r²SCAN": 77.54, "HSE06": 77.43, "PBEsol": 77.49}, "shifts": [{"from": "the substrate's own line", "eV": {"r²SCAN": 0.01, "HSE06": 0.02, "PBEsol": 0.01}, "initial-state_part_in_r²SCAN_eV": -0.04, "final-state_part_in_r²SCAN_eV": 0.05}], "in_r²SCAN": {"bader_charge_without_and_with_the_hole_e": [2.39, 2.66], "range_of_the_like_atoms'_initial-state_shifts_from_this_one_eV": [-0.08, 0.31], "correction_for_the_hole's_images_already_included_eV": 2.1}}], "agreement_of_the_functionals": {"shifts_whose_sign_they_agree_on": 11, "shifts_whose_sign_they_disagree_on": 0, "other_shifts_within_0.1_eV_of_zero_in_one_or_more": 2, "their_mean_span": "0.05 eV, or 7% of the shifts' mean size"}, "clean_face's_top_atoms'_binding_energies_in_r²SCAN_eV": ["N bonded to 3 Al, 0.0 Å deep: 400.17", "Al bonded to 3 N, 0.2 Å deep: 78.31", "Al bonded to 4 N, 0.8 Å deep: 77.14", "N bonded to 4 Al, 0.8 Å deep: 401.69"], "structure": {"about": "In Å, with z along the outward normal. The atoms with lines are numbered, and the rest of the species and the slab's nearest atoms follow.", "cell_ang": [[13.624, 0.0, 0.0], [-4.855, 12.462, 0.0], [0.0, 0.0, 24.0]], "atoms": ["Zr1 0.00 0.00 0.00", "N2 3.96 0.78 0.12", "C3 -0.96 -3.11 1.12", "N4 -0.05 -2.34 0.22", "C5 0.48 -0.20 2.50", "C6 4.48 1.90 0.88", "C7 4.60 -0.44 0.50", "Al8 0.30 0.15 -2.68", "N9 1.64 -0.49 -1.54", "N10 -0.33 1.60 -1.59", "Al11 -0.56 -2.76 -1.65", "C 1.63 0.31 1.86", "C -0.53 0.78 2.42", "C -0.01 1.89 1.72", "C 1.33 1.61 1.39", "H 2.58 -0.19 1.74", "H 0.38 -1.16 2.97", "H -1.53 0.68 2.81", "H -0.55 2.80 1.48", "H 2.02 2.27 0.89", "C 1.30 -2.78 0.61", "H 1.46 -2.66 1.69", "H 1.42 -3.86 0.42", "H 2.09 -2.25 0.08", "H -0.99 -2.68 2.12", "H -0.59 -4.14 1.19", "H -1.95 -3.18 0.70", "H 4.22 1.80 1.95", "H 5.57 2.00 0.80", "H 4.07 2.85 0.52", "H 3.98 -1.32 0.33", "H 5.61 -0.62 -0.03", "H 4.91 -0.45 1.56", "C -3.13 -0.85 1.04", "N -2.36 0.06 0.16", "C -2.86 1.41 0.47", "H -3.15 -1.85 0.64", "H -4.17 -0.52 1.08", "H -2.73 -0.86 2.06", "H -2.34 2.21 -0.03", "H -3.94 1.48 0.21", "H -2.84 1.60 1.55", "N -1.89 -3.97 -1.73", "N 0.71 0.58 -4.40", "Al 0.95 2.88 -1.90", "Al 3.17 0.70 -1.56", "N -1.10 -1.10 -2.45", "N 0.99 -3.37 -2.53", "Al -1.87 2.41 -2.48", "Al 2.37 -2.06 -2.46", "Al -2.74 -0.47 -1.69", "Al 5.16 -1.60 -1.85", "Al -4.84 1.74 -1.93", "N -2.44 3.96 -1.69", "N 3.85 -2.80 -1.70", "N -4.02 -1.72 -1.75", "Al 1.53 -5.00 -1.92", "N 5.42 2.85 -1.78", "N -6.12 0.56 -1.72", "N 4.59 -0.01 -2.58", "N -3.23 1.12 -2.56", "Al -1.23 -5.48 -2.48", "Al -3.36 -3.23 -2.49", "Al 1.32 -0.99 -5.25", "Al -0.81 1.29 -5.24", "Al 2.12 1.85 -4.36"]}, "run_times": ["the ground state of a slab in VASP, in PBEsol and then r²SCAN and then HSE06, with its answer to a field (214 atoms): 2,381 s on 16 vCPUs (Intel Xeon).", "a core hole of a slab in VASP, in PBEsol and then r²SCAN and then HSE06, 11 runs (214 atoms): 1,370 to 2,159 s each on 16 vCPUs (AMD EPYC, Intel Xeon)."]}